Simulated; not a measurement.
{"film": "amorphous Ga–Zn oxide (Ga:Zn = 1:2)", "defect": "an added O₂ molecule", "series": "O₂ molecules in amorphous Ga–Zn oxide (Ga:Zn = 1:2), from site to site", "method": "Plane-wave PAW DFT in our DFT code, at the one k-point (¼, ¼, ¼) and at the film's own fixed lattice. r²SCAN found the structures, with the middle of a smooth cutoff at 330 eV in the searches and then at 540 eV. HSE06, DD-PBE0 and HISS are single points at those structures, at 510 eV. DD-PBE0 has 1/ε∞ = 0.302 of exact exchange, by the film's calculated ε∞, and HISS is a double range-separated hybrid. An even number of electrons was relaxed without spin, and then tested for a lower magnetic state in r²SCAN, but not in the hybrids. \"HSE06, relaxed\" is no single point, but has each structure converged again in HSE06. At each charge DFT relaxed starting structures about the site. Where a first round of those gave a form of the wanted sort, with an even number of electrons, a learned potential proposed more. The lowest form of that sort was taken, which needn't be the lowest in the cell. Where hops were searched, it then settled, step by step, into any lower minimum that it reaches with its charge kept, either over less than 0.2 eV or, if that minimum is no hop away, by a way no higher than its lowest hop. The film wasn't annealed about it. The two added O stay bonded: as a molecule at 0, a superoxide at −1 and a peroxide at −2. Unlike other even forms, the molecule was relaxed with spin, as a triplet, and has to keep at least 1.4 of its spin of 2 on its own atoms. Two separate added O may lie lower, and so may the charge −4, as two oxide ions. The first starts lay within about 3.5 Å of the chosen O, and were followed wherever they relaxed to. No dispersion correction was added, which would lower a molecule's energy in the film. Its turning and rattling are treated as harmonic vibrations, which is crude in a wide void. A formation energy has the Fermi level at the same method's conduction edge, counts O from ½O₂ at rest, and has Kumagai and Oba's correction for a charge's images. A level (q/q′) is the Fermi level at which those charges' lowest forms tie. Unless they say otherwise, levels are counted from the same method's conduction edge in the perfect cell, with its atoms at rest, so a positive one is in the band. The valence edge is that cell's highest filled level, and a level under it means that the holes would rather be in the band. Two charges' forms may lie at different places, and what is calculated from both then includes the energy of that move. The edges are from a 2×2×2 mesh through Γ. Electrons that spread over more than a quarter of the atoms are the band's, and give no value. Atoms' charges and spins, lengths and harmonic wavenumbers are r²SCAN's, the last with all but the defect's own atoms held. A free energy adds the ideal gases, those atoms' modes and an O₂'s spin states, less the chosen O's three modes for each O of the film that those atoms include or replace, and no other change in the film's vibrations or edges. To see whether the glass itself had relaxed, each of r²SCAN's forms was undone and relaxed, which can miss a gain. A form one hop away wasn't, and may include one. It's the end of a hop that was recorded, and others may end lower. In, Ga and Zn count as bonded to O, F or N within 2.65, 2.35 and 2.5 Å, and to Cl within 0.35 more. Two anions are bonded within 2.1 Å, or 2.3 with Cl. A metal's count of O leaves out an added O₂. Its bond to O is broken or made if it passes that length by 0.15 Å on both sides. Coordinates are in Å from the middle of the defect's anions, or from the O that has most of a lone hole, as are a form's distances to the chosen site and to other forms. The film's change leaves out any atom that is added or taken out, with its bonds.", "film's_making": "The film is modelled by 7 cubic, periodic and stoichiometric cells of 156 atoms, with no surface and no hydrogen of their own. A learned potential cooled each from a melt, at 30 K/ps from 1,900 to 700 K, at no pressure. Most compositions were cooled more slowly, but those like this one then tend to crystallise. 1 more of this film's cells was dropped for beginning to crystallise. r²SCAN relaxed the cells to zero pressure, though a cube keeps a shear stress of about 1 GPa, and aged them: it put a vacancy (neutral, and +2) or a proton at each O, or a hydride beside each metal atom, relaxed, undid that and relaxed again, and kept any form that was over 0.04 eV lower with no O–O or metal–metal bond. A wider search can still find lower ones. A sputtered or ALD film isn't made so, and its structure may differ.", "known_errors": "At 30 sites of ten such defects in three compositions, r²SCAN's search was repeated with up to twice the starts and other random shakes. Of their 55 forms, 51 kept their energy within 0.05 eV. The other four differed by 0.3 to 0.5 eV (20 to 35% of r²SCAN's mean gap), two each way, so a search can miss a lower form. In cells four times as large, relaxed again in r²SCAN at the lower cutoff and with no new search, 55 formation energies moved by 0.13 eV, and 39 levels by 0.12 (root mean squares; both about 9% of that gap). Those of charged added O, of two holes and of two trapped electrons moved by up to 0.5. At the same structures, 16 r²SCAN levels differed in VASP by 0.04 eV, and 47 formation energies by 0.08 (root mean squares; 3 and 6% of that gap). From each method's conduction edge, 27 two-electron levels of added O, and of N, F or Cl in an O's place, lay on average 0.60 eV higher in r²SCAN than in the RPA with G₀W₀'s edge, and 0.42 higher in HSE06 (20 and 14% of G₀W₀'s gap). DD-PBE0's and HISS's differed from the RPA's by 2 and 4% of it (root mean squares).", "lab_check": "No energy or level of this defect in an amorphous film was compared with a measurement, so those and their trends with composition are unchecked. We found no sound measured energy of a peroxide of In, Ga or Zn. In crystals, the enthalpies of making Li₂O₂, SrO₂ and BaO₂ from their metals' oxides and O₂ were compared with measured ones, at 298 K and with r²SCAN's harmonic modes. HSE06's were too high by 0.29 eV for each added O (a root mean square; 49% of their size), which misses our bar of 0.2 eV, DD-PBE0's by 49%, HISS's by 41% and r²SCAN's by 27%. HSE06's changes between metals were off by 17% of the measured changes, within our bar of 50%. HSE06's gap of amorphous InGaZnO₄ is 21% under measured ones, and DD-PBE0's and HISS's are 8 to 9% over.", "cell": {"atoms": "Ga24 Zn48 O84", "side_Å": 12.56, "film's_density_g/cm³": 5.14}, "site": "cell 1, site 110, an O that was chosen beside its cell's widest void", "cell's_gap_eV": {"r²SCAN": 1.54, "HSE06": 2.8, "DD-PBE0": 4.03, "HISS": 3.71, "HSE06, relaxed": 2.83}, "calculated_static_permittivity_in_the_correction": 10.6, "charges": [{"charge": "0", "starting_structures": "28", "it_is": "a triplet O₂ molecule", "bonds": ["O–O at 1.208 Å"], "its_anions": [{"atom": "O", "its_metals_(and_how_many_O_each_has)": "none", "Bader_charge_e": -0.08, "spin": 0.91}, {"atom": "O", "its_metals_(and_how_many_O_each_has)": "none", "Bader_charge_e": 0.02, "spin": 0.99}], "from_the_chosen_site_Å": 2.47, "film's_change": {"furthest_move": "Zn by 0.47 Å", "bonds_broken": "1 Zn–O"}, "atoms_within_3.5_Å_xyz": "O -0.20 -0.29 0.49; O 0.20 0.29 -0.49; O 1.58 1.77 1.31; Zn 0.14 -2.93 0.60; O -1.16 -2.71 -0.90; Zn -2.73 -1.61 -0.77; O -2.47 2.13 0.15; O 0.71 -0.85 -3.13; O -2.65 -0.13 -2.04; O 1.57 -2.91 -0.71; Ga -2.42 1.72 -1.64; Zn -1.01 -0.01 -3.29; O -0.97 -2.49 2.20; Zn 0.40 -2.57 -2.32", "its_own_atoms'_wavenumbers_cm⁻¹": [1581, 149, 121, 94, 78, 65], "formation_energy_eV": {"r²SCAN": -0.04, "HSE06": 0.32, "DD-PBE0": 0.3, "HISS": 0.25, "HSE06, relaxed": 0.3}, "to_add_for_a_free_energy_eV": {"against": "0.2 bar of O₂", "100 °C": 0.56, "250 °C": 0.77}}, {"charge": "−1", "starting_structures": "14", "it_is": "a superoxide ion", "bonds": ["O–O at 1.325 Å"], "its_anions": [{"atom": "O", "its_metals_(and_how_many_O_each_has)": "Zn at 2.11 Å (3 O), Zn at 2.33 Å (4 O)", "Bader_charge_e": -0.42, "spin": 0.44}, {"atom": "O", "its_metals_(and_how_many_O_each_has)": "Zn at 2.15 Å (4 O)", "Bader_charge_e": -0.35, "spin": 0.5}], "from_the_chosen_site_Å": 2.55, "film's_change": {"furthest_move": "Zn by 1.30 Å", "move_over_0.5_Å": "2 Zn and 1 O", "bonds_broken": "2 Zn–O", "bonds_made": "1 Zn–O"}, "its_own_atoms'_wavenumbers_cm⁻¹": [1181, 435, 288, 205, 168, 123], "highest_filled_Kohn–Sham_level,_where_it's_over_the_valence_edge_and_lies_at_the_defect,_from_the_conduction_edge_eV": {"r²SCAN": -0.93, "HSE06": -2.24, "DD-PBE0": -3.5, "HISS": -3.28, "HSE06, relaxed": -2.24}, "formation_energy_eV": {"r²SCAN": -0.45, "HSE06": -0.39, "DD-PBE0": -0.93, "HISS": -0.92, "HSE06, relaxed": -0.44}, "of_which_the_images'_correction_in_r²SCAN_eV": 0.12, "to_add_for_a_free_energy_eV": {"against": "0.2 bar of O₂", "100 °C": 0.69}}, {"charge": "−2", "starting_structures": "40", "it_is": "a peroxide ion", "bonds": ["O–O at 1.486 Å"], "its_anions": [{"atom": "O", "its_metals_(and_how_many_O_each_has)": "Zn at 1.97 Å (3 O), Zn at 2.10 Å (4 O)", "Bader_charge_e": -0.71}, {"atom": "O", "its_metals_(and_how_many_O_each_has)": "Zn at 2.04 Å (4 O), Zn at 2.09 Å (3 O), Zn at 2.20 Å (4 O)", "Bader_charge_e": -0.72}], "from_the_chosen_site_Å": 2.59, "film's_change": {"furthest_move": "Zn by 1.47 Å", "move_over_0.5_Å": "4 Zn and 1 O", "bonds_broken": "1 Ga–O and 2 Zn–O", "bonds_made": "1 Ga–O and 3 Zn–O"}, "atoms_within_3.5_Å_xyz": "O -0.58 0.41 -0.22; O 0.58 -0.41 0.22; Zn -1.88 -0.63 -1.29; Zn 0.28 -2.38 -0.20; Zn 0.11 -0.88 2.31; Zn 2.36 0.65 0.53; Zn -0.53 2.50 -0.05; O 1.50 2.26 0.46; O -1.07 -2.21 1.42; O -1.00 -2.28 -1.76; O 1.56 0.41 2.69; Zn -2.57 -0.98 1.69; O -1.55 0.10 2.92; O -3.32 -0.09 0.06; Zn 0.96 2.23 2.30; O 3.33 -0.91 0.46", "its_own_atoms'_wavenumbers_cm⁻¹": [858, 537, 437, 273, 261, 163], "highest_filled_Kohn–Sham_level,_where_it's_over_the_valence_edge_and_lies_at_the_defect,_from_the_conduction_edge_eV": {"r²SCAN": -0.56, "HSE06": -1.8, "DD-PBE0": -3.04, "HISS": -2.78, "HSE06, relaxed": -1.7}, "formation_energy_eV": {"r²SCAN": -0.72, "HSE06": -0.86, "DD-PBE0": -1.91, "HISS": -1.8, "HSE06, relaxed": -0.92}, "of_which_the_images'_correction_in_r²SCAN_eV": 0.46, "to_add_for_a_free_energy_eV": {"against": "0.2 bar of O₂", "100 °C": 0.75}}], "between_the_charges'_forms_in_r²SCAN_Å": {"0 and −1": 0.7, "0 and −2": 1.0, "−1 and −2": 0.3}, "levels_from_the_conduction_edge_eV": {"(0/−2)": {"r²SCAN": -0.34, "HSE06": -0.59, "DD-PBE0": -1.1, "HISS": -1.02, "HSE06, relaxed": -0.61}, "(0/−1)": {"r²SCAN": -0.41, "HSE06": -0.71, "DD-PBE0": -1.23, "HISS": -1.17, "HSE06, relaxed": -0.74}, "(−1/−2)": {"r²SCAN": -0.27, "HSE06": -0.47, "DD-PBE0": -0.98, "HISS": -0.87, "HSE06, relaxed": -0.48}}, "correlation_energy_U,_the_second_electron's_level_less_the_first's_eV": {"r²SCAN": 0.14, "HSE06": 0.24, "DD-PBE0": 0.25, "HISS": 0.29, "HSE06, relaxed": 0.27}, "stablest_of_these_charges_at_the_conduction_edge,_before_any_hop": {"r²SCAN": "−2", "HSE06": "−2", "DD-PBE0": "−2", "HISS": "−2", "HSE06, relaxed": "−2"}, "those_methods_agree_on_it": true, "notes": ["At charge −1, the film doesn't go back once the defect is undone, but in r²SCAN stays 0.11 eV over where it began.", "At charge −2, the film doesn't go back once the defect is undone, but in r²SCAN stays 0.11 eV over where it began."], "note_on_the_runs": "A run of rough relaxations has up to four, with the time of all and the steps of the longest.", "run_times": ["rough r²SCAN relaxations of a search, in our DFT code, 7 runs (158 atoms): 836 to 1,883 s each on 8 vCPUs (AMD EPYC, Intel Xeon).", "rough r²SCAN relaxations of a search, in our DFT code, 29 runs (156 to 158 atoms): 67 to 3,987 s each on 4 vCPUs (AMD EPYC, Intel Xeon).", "relaxations with a learned potential, and not DFT, 2 runs (158 atoms): 6 to 8 s each on one shared H100.", "r²SCAN relaxation and single point, in our DFT code (158 atoms): 334 s on 16 vCPUs (AMD EPYC).", "single points in HSE06, DD-PBE0, HISS, with the search for lower states, in our DFT code, 3 runs (158 atoms): 48 to 137 s each on one H100.", "HSE06 relaxation and single point, in our DFT code, 3 runs (158 atoms): 20 to 56 s each on one H100.", "r²SCAN force constants by finite differences, in our DFT code, 4 runs (156 to 158 atoms): 201 to 784 s each on 8 vCPUs (AMD EPYC).", "r²SCAN relaxation and single point, in our DFT code, 5 runs (156 to 158 atoms): 148 to 613 s each on 8 vCPUs (AMD EPYC, Intel Xeon).", "the molecule O₂ in each method, in our DFT code (2 atoms): 43 s on one H200.", "rough r²SCAN relaxations of a search, in our DFT code (156 atoms): 7 s on one H200.", "r²SCAN relaxation and single point, in our DFT code (156 atoms): 11 s on one H200.", "single points in HSE06, DD-PBE0, HISS, with the search for lower states, in our DFT code (156 atoms): 33 s on one H200.", "HSE06 relaxation and single point, in our DFT code (156 atoms): 18 s on one H200.", "single points in r²SCAN, HSE06, DD-PBE0, HISS, with the search for lower states, in our DFT code (156 atoms): 92 s on one H200.", "single points in HSE06, with the search for lower states, in our DFT code (156 atoms): 30 s on one H200."]}